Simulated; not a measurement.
{"material": "amorphous Nb₅₁Ge₁₇Ti₁₇La₁₅ oxide", "family": "optical oxide films and glasses", "design": {"base": "Nb", "second": "La", "second_percent": 15, "third": "Ge", "third_percent": 17, "fourth": "Ti", "fourth_percent": 17}, "nominal_atomic_percent": {"Ge": 5.35, "La": 4.72, "Nb": 16.04, "O": 68.55, "Ti": 5.35}, "method": "One cell of this glass, which learned potentials quenched from the melt and DFT then relaxed. One cell's values scatter about the glass's. Springs kept the hot anions from pairing. So fast a quench leaves more disorder than a real glass has, and the composition may really crystallise or unmix. VASP then calculated the cells in r²SCAN+rVV10 at one k-point, without spin. A cell counts as relaxed if no force is over 0.15 eV/Å. A learned potential proposes how the ions follow a strain or a field, and directions in which it slides are pinned. That can leave one cell's modulus a fifth too high. The moduli are Voigt's averages, an upper bound. Neighbours are counted within 1.32 times the cation's usual distance to its three nearest anions, and their means are over the cations. The mean bond length averages each kind of bond's median. The formation energy is from the elements' crystals and molecules, whose runs had their own cutoff and k-meshes, with no correction. The electrons' responses are plain r²SCAN's. The spectrum is of independent electrons on a finer mesh, with the empty bands raised by HSE06's shift. Tauc's line is fitted where α is 30,000 to 200,000 per cm, and no gap is given where it ends well below the cells' lowest transitions. The index is at 633 nm, from ε∞ in a finite field, with that spectrum's dispersion.", "check_against_measurements": {"summary": "Against measurements on dense films and bulk glasses of oxides and oxynitrides, this method's mean error, and its root-mean-square error in a change, were: density 1% low and 5% (45 cases); Young's modulus 18% low and 21% (29 cases); index 1% high and 3% (34 cases); dielectric constant κ 3% low and 37% (76 cases); Tauc gap 13% low and 23% (31 cases, and 1 with no value). Over amorphous materials of all sorts, they were 1% high and 2% for 50 bond lengths, and 1% high and 13% for 53 coordination numbers. No formation energy or thermal conductivity was compared.", "properties": {"density": {"bar": "met", "least_change_taken_as_resolved": "12%"}, "Young's modulus": {"bar": "missed, with an error in a change of 21% (23% among films), against a bar of 11% and 64% for predicting no change", "least_change_taken_as_resolved": "26%"}, "refractive index": {"bar": "missed, with an error in a change of 4.1% among films, against a bar of 3.5% and 19% for predicting no change", "least_change_taken_as_resolved": "7%"}, "dielectric constant κ": {"bar": "missed, with an error in a change of 37% (45% among films), against a bar of 15% and 90% for predicting no change", "least_change_taken_as_resolved": "57%"}, "Tauc gap": {"bar": "missed, with an error in a change of 23%, against a bar of 9% and 39% for predicting no change", "least_change_taken_as_resolved": "26%"}, "mean bond length": {"bar": "missed, with an error in a change of 2.7% among films, against a bar of 2% and 22% for predicting no change", "least_change_taken_as_resolved": "4%"}, "mean coordination number": {"bar": "missed, with an error in a change of 13% (15% among films), against a bar of 10% and 69% for predicting no change", "least_change_taken_as_resolved": "17%"}}}, "atoms_in_the_cell": {"Ge": 5, "La": 5, "Nb": 17, "O": 70, "Ti": 5}, "density_g_per_cm3": 4.68, "youngs_modulus_gpa": 71.841, "mean_coordination": 5.844, "mean_bond_length_angstrom": 2.051, "formation_energy_ev_per_atom": -2.888, "bulk_modulus_gpa": 52.729, "shear_modulus_gpa": 28.219, "failures": [], "structure_from_the_learned_potential": {"cubic_cell_side_angstrom": 11.383, "positions_angstrom": {"Ge": [[5.1, 4.311, 3.781], [1.137, 0.882, 1.457], [4.322, 3.013, 9.102], [3.071, 6.032, 3.457], [3.476, 9.341, 4.054]], "La": [[1.568, 0.215, 9.348], [4.273, 1.431, 1.969], [1.319, 3.332, 4.447], [0.038, 7.576, 4.077], [7.751, 6.985, 4.698]], "Nb": [[8.548, 10.206, 3.81], [6.968, 1.341, 10.635], [2.451, 7.887, 0.844], [6.415, 7.08, 10.583], [2.513, 4.632, 0.177], [9.732, 1.366, 4.825], [4.875, 8.122, 7.16], [10.285, 9.256, 6.889], [3.171, 6.331, 8.778], [6.472, 5.061, 7.342], [8.926, 9.507, 9.781], [9.749, 2.718, 8.236], [6.481, 1.928, 5.333], [10.931, 3.675, 0.398], [11.259, 9.553, 0.43], [5.858, 9.213, 1.912], [1.198, 10.974, 6.012]], "O": [[0.308, 1.157, 5.282], [0.22, 10.778, 1.813], [0.638, 8.984, 5.99], [4.008, 8.797, 0.948], [11.276, 1.862, 0.626], [1.873, 3.197, 6.633], [5.415, 3.482, 7.834], [6.828, 5.628, 9.18], [5.675, 3.757, 5.334], [7.795, 8.125, 9.526], [5.279, 1.712, 9.852], [8.129, 2.751, 4.502], [6.272, 0.916, 6.911], [3.421, 3.21, 0.68], [10.465, 2.916, 3.948], [9.717, 7.773, 5.954], [5.667, 3.558, 2.304], [7.365, 9.407, 5.215], [2.741, 2.333, 8.918], [10.305, 8.679, 8.71], [5.76, 9.698, 7.539], [5.524, 6.03, 0.608], [9.492, 0.42, 3.21], [9.89, 5.652, 4.001], [6.923, 3.458, 11.277], [8.093, 3.888, 8.208], [2.903, 6.029, 1.658], [1.591, 5.833, 4.343], [9.947, 10.564, 5.348], [5.02, 7.48, 9.452], [4.779, 6.053, 4.002], [3.861, 4.591, 9.881], [1.923, 1.629, 2.794], [7.712, 5.088, 6.025], [8.567, 10.228, 7.715], [1.732, 5.409, 8.207], [7.911, 5.781, 11.378], [4.477, 5.911, 7.451], [6.255, 7.865, 2.936], [9.938, 4.339, 10.253], [7.734, 11.036, 10.165], [1.574, 9.126, 10.963], [9.498, 3.929, 1.616], [7.794, 0.4, 5.089], [10.82, 4.023, 7.513], [7.478, 5.175, 2.941], [2.541, 6.62, 10.706], [6.434, 7.087, 6.795], [5.267, 1.369, 4.169], [0.666, 8.023, 1.642], [2.803, 7.929, 3.199], [7.23, 10.407, 2.453], [3.07, 8.038, 7.959], [8.607, 2.213, 9.947], [4.262, 8.614, 5.452], [0.075, 10.835, 7.572], [10.854, 10.707, 10.411], [2.387, 0.507, 0.31], [6.544, 8.685, 0.242], [0.868, 4.491, 1.443], [4.523, 10.266, 3.01], [9.328, 8.622, 3.324], [3.364, 4.059, 3.527], [6.378, 0.956, 0.901], [2.56, 11.363, 7.089], [9.52, 8.849, 0.142], [2.152, 10.379, 4.388], [9.357, 1.662, 6.792], [0.052, 2.021, 8.891], [1.146, 4.006, 10.423]], "Ti": [[9.083, 4.203, 3.425], [8.083, 4.332, 10.073], [7.144, 10.628, 6.665], [6.751, 4.841, 1.228], [1.203, 3.539, 8.172]]}}, "structure_relaxed_by_dft": {"cubic_cell_side_angstrom": 11.235, "positions_angstrom": {"Ge": [[5.376, 4.426, 3.632], [0.983, 0.88, 1.55], [4.214, 2.911, 8.784], [3.167, 5.976, 3.383], [3.509, 9.318, 3.904]], "La": [[1.64, 0.038, 9.31], [4.121, 1.521, 2.183], [1.418, 3.406, 4.516], [0.085, 7.535, 3.988], [7.592, 7.075, 4.521]], "Nb": [[8.452, 10.203, 3.751], [6.682, 1.105, 10.485], [2.495, 7.832, 0.804], [6.325, 6.861, 10.399], [2.455, 4.578, 0.133], [9.616, 1.444, 4.901], [4.789, 8.048, 7.046], [10.239, 9.101, 6.841], [3.077, 6.248, 8.567], [6.469, 4.996, 7.053], [8.815, 9.224, 9.659], [9.659, 2.489, 8.232], [6.337, 2.032, 5.615], [10.656, 3.679, 0.461], [11.04, 9.361, 0.5], [5.879, 9.471, 1.646], [1.253, 10.882, 5.932]], "O": [[0.353, 1.27, 5.355], [0.083, 10.615, 1.896], [0.71, 8.885, 5.877], [3.975, 8.855, 0.782], [10.947, 1.891, 0.778], [2.062, 3.257, 6.658], [5.298, 3.274, 7.454], [6.529, 5.318, 9.022], [5.769, 3.969, 5.289], [7.762, 7.76, 9.34], [5.171, 1.594, 9.547], [8.051, 2.817, 4.715], [6.31, 0.862, 7.126], [3.385, 3.184, 0.658], [10.374, 3.061, 4.009], [9.611, 7.709, 5.831], [5.755, 3.32, 2.28], [7.264, 9.384, 5.102], [2.64, 2.194, 8.872], [10.251, 8.427, 8.619], [5.737, 9.555, 7.485], [5.564, 5.786, 0.64], [9.386, 0.643, 3.248], [9.71, 5.74, 3.836], [6.767, 3.168, 11.146], [7.932, 3.724, 7.929], [2.917, 5.953, 1.595], [1.695, 5.839, 4.313], [9.854, 10.502, 5.283], [4.95, 7.341, 9.258], [4.876, 6.149, 3.861], [3.765, 4.479, 9.608], [1.778, 1.708, 2.845], [7.857, 5.202, 5.919], [8.541, 9.991, 7.678], [1.551, 5.394, 8.121], [7.852, 5.526, 11.083], [4.325, 5.829, 7.21], [6.176, 8.182, 2.8], [9.697, 4.027, 10.034], [7.526, 10.712, 10.028], [1.5, 9.037, 10.805], [9.11, 3.956, 1.639], [7.582, 0.508, 5.067], [10.693, 3.777, 7.342], [7.175, 5.099, 3.064], [2.557, 6.538, 10.532], [6.359, 6.992, 6.684], [5.044, 1.507, 4.533], [0.666, 7.876, 1.598], [2.857, 7.905, 3.031], [7.435, 10.469, 2.18], [2.994, 8.014, 7.84], [8.284, 1.99, 9.663], [4.249, 8.586, 5.322], [0.162, 10.662, 7.523], [10.567, 10.49, 10.311], [2.216, 0.516, 0.391], [6.474, 8.494, 0.142], [0.782, 4.514, 1.422], [4.516, 10.34, 2.909], [9.245, 8.63, 3.246], [3.555, 4.078, 3.502], [5.761, 0.441, 0.729], [2.647, 11.208, 6.981], [9.383, 8.518, 0.163], [2.149, 10.331, 4.253], [9.216, 1.374, 6.853], [0.068, 1.869, 8.884], [1.02, 3.93, 10.302]], "Ti": [[8.952, 4.197, 3.552], [7.816, 4.054, 9.797], [7.128, 10.528, 6.647], [6.855, 4.604, 1.192], [1.172, 3.48, 8.127]]}}, "run_times": ["melt and quench on the learned potential PET-MAD-S 1.6 (with VASP's single points, to correct its pressure), 6 runs (98 to 102 atoms): 7,006 to 8,616 s each on 4 vCPUs (AMD EPYC).", "r²SCAN+rVV10 relaxation in VASP, 6 runs (98 to 102 atoms): 1,007 to 3,006 s each on 16 vCPUs (AMD EPYC, Intel Xeon).", "r²SCAN response to a field in VASP, 4 runs (101 to 102 atoms): 3,167 to 5,546 s each on 16 vCPUs (AMD EPYC, Intel Xeon).", "r²SCAN response to a field in VASP (again, by damped steps, as the Born charges had missed their sum rule), 2 runs (102 atoms): 7,153 to 9,262 s each on 16 vCPUs (AMD EPYC).", "r²SCAN+rVV10 force constants in VASP, 4 runs (101 to 102 atoms): 1,703 to 2,296 s each on 16 vCPUs (AMD EPYC, Intel Xeon).", "r²SCAN+rVV10 elastic constants in VASP, 6 runs (98 to 102 atoms): 2,196 to 3,712 s each on 16 vCPUs (AMD EPYC).", "HSE06 levels in VASP, 4 runs (101 to 102 atoms): 444 to 575 s each on 16 vCPUs (AMD EPYC, Intel Xeon).", "r²SCAN optical spectrum in VASP, 4 runs (101 to 102 atoms): 1,135 to 1,764 s each on 16 vCPUs (AMD EPYC, Intel Xeon)."]}